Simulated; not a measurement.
{"formula": "MnV2O6", "space_group": "C2/c", "property": "infrared spectrum", "method": {"name": "r²SCAN+U (U = 1.7 eV on Mn and 1 eV on V), from the harmonic vibrations at Γ and the Born charges, with those charges from Berry phases, and with the electronic permittivity in HSE06", "program": "dft", "known_error": "In our tests of r²SCAN on 200 measured infrared and Raman lines of 41 crystals, half of the frequencies were within 1.6% and nine in ten within 7%, soft ones worst, but no intensity was compared with a measurement; none of those tests was on a magnet."}, "notes": ["In our tests HSE06's electronic permittivity was 5% below the measured one in MnO, and 7 to 25% below PBEsol+U's in four oxides.", "By symmetry, the optical modes are 13Ag + 14Bg, seen in Raman spectra alone; and 12Au + 12Bu, seen in infrared spectra alone.", "Only a few kinds of bond are examined in naming a mode's motion, so it may also stretch others.", "The lines are at their harmonic, transverse frequencies. Stability away from Γ wasn't calculated. Intensities are areas, averaged over directions and for a mole of the formula as it's written. A relative one has the largest as 100, and is null where symmetry forbids the line. Brackets give the direction of the field that is absorbed. Only the main shares of the kinetic energy are given.", "The remaining notes are on the crystal's structure and ground state.", "In our tests on oxides of divalent Mn or Ni, the gap in r²SCAN with a U was mostly too narrow, by up to 1.8 eV.", "r²SCAN+U can choose the wrong magnetic order, or give one to a crystal that really has none."], "caution": "Some of these results are doubtful; see the notes after them.", "values": {"infrared_active_lines": 24, "strongest_line_cm-1": 666, "its_intensity_km_per_mol": 4612, "total_intensity_km_per_mol": 9677, "highest_polar_longitudinal_frequency_cm-1": 1014, "lines": [{"frequency_cm-1": 70, "symmetry": "Bg", "relative_intensity": null, "raman_active": true, "kinetic_energy": "O 54%, V 45%"}, {"frequency_cm-1": 82, "symmetry": "Bu (⊥ b)", "relative_intensity": 0, "raman_active": false, "kinetic_energy": "O 83%"}, {"frequency_cm-1": 85, "symmetry": "Ag", "relative_intensity": null, "raman_active": true, "kinetic_energy": "O 55%, V 43%"}, {"frequency_cm-1": 106, "symmetry": "Au (∥ b)", "relative_intensity": 0, "raman_active": false, "kinetic_energy": "O 51%, Mn 28%, V 21%"}, {"frequency_cm-1": 111, "symmetry": "Ag", "relative_intensity": null, "raman_active": true, "kinetic_energy": "O 73%, V 27%"}, {"frequency_cm-1": 123, "symmetry": "Ag", "relative_intensity": null, "raman_active": true, "kinetic_energy": "O 42%, V 34%, Mn 23%"}, {"frequency_cm-1": 131, "symmetry": "Bg", "relative_intensity": null, "raman_active": true, "kinetic_energy": "Mn 58%, O 28%"}, {"frequency_cm-1": 144, "symmetry": "Ag", "relative_intensity": null, "raman_active": true, "kinetic_energy": "Mn 44%, O 37%, V 20%"}, {"frequency_cm-1": 153, "symmetry": "Bu (⊥ b)", "relative_intensity": 1, "raman_active": false, "kinetic_energy": "O 47%, Mn 36%, V 17%"}, {"frequency_cm-1": 163, "symmetry": "Bu (⊥ b)", "relative_intensity": 1, "raman_active": false, "kinetic_energy": "Mn 46%, O 38%, V 15%"}, {"frequency_cm-1": 168, "symmetry": "Bg", "relative_intensity": null, "raman_active": true, "kinetic_energy": "Mn 50%, O 40%"}, {"frequency_cm-1": 181, "symmetry": "Au (∥ b)", "relative_intensity": 0, "raman_active": false, "kinetic_energy": "O 80%"}, {"frequency_cm-1": 198, "symmetry": "Bg", "relative_intensity": null, "raman_active": true, "kinetic_energy": "O 53%, V 27%, Mn 20%"}, {"frequency_cm-1": 209, "symmetry": "Au (∥ b)", "relative_intensity": 0, "raman_active": false, "kinetic_energy": "O 65%, V 26%"}, {"frequency_cm-1": 213, "symmetry": "Bu (⊥ b)", "relative_intensity": 0, "raman_active": false, "kinetic_energy": "O 71%, V 23%"}, {"frequency_cm-1": 226, "symmetry": "Bg", "relative_intensity": null, "raman_active": true, "kinetic_energy": "O 73%"}, {"frequency_cm-1": 239, "symmetry": "Au (∥ b)", "relative_intensity": 0, "raman_active": false, "kinetic_energy": "O 68%, V 31%"}, {"frequency_cm-1": 243, "symmetry": "Bg", "relative_intensity": null, "raman_active": true, "kinetic_energy": "O 62%, Mn 22%, V 16%"}, {"frequency_cm-1": 260, "symmetry": "Ag", "relative_intensity": null, "raman_active": true, "kinetic_energy": "O 86%"}, {"frequency_cm-1": 266, "symmetry": "Ag", "relative_intensity": null, "raman_active": true, "kinetic_energy": "O 43%, V 40%, Mn 17%"}, {"frequency_cm-1": 268, "symmetry": "Au (∥ b)", "relative_intensity": 3, "raman_active": false, "kinetic_energy": "O 62%, Mn 31%"}, {"frequency_cm-1": 273, "symmetry": "Bu (⊥ b)", "relative_intensity": 5, "raman_active": false, "kinetic_energy": "Mn 42%, O 35%, V 23%"}, {"frequency_cm-1": 283, "symmetry": "Bg", "relative_intensity": null, "raman_active": true, "kinetic_energy": "O 71%, Mn 25%"}, {"frequency_cm-1": 286, "symmetry": "Ag", "relative_intensity": null, "raman_active": true, "kinetic_energy": "O 93%"}, {"frequency_cm-1": 294, "symmetry": "Bu (⊥ b)", "relative_intensity": 0, "raman_active": false, "kinetic_energy": "O 92%"}, {"frequency_cm-1": 305, "symmetry": "Bg", "relative_intensity": null, "raman_active": true, "kinetic_energy": "O 73%, V 18%"}, {"frequency_cm-1": 329, "symmetry": "Bu (⊥ b)", "relative_intensity": 6, "raman_active": false, "kinetic_energy": "O 76%"}, {"frequency_cm-1": 334, "symmetry": "Au (∥ b)", "relative_intensity": 0, "raman_active": false, "kinetic_energy": "O 89%"}, {"frequency_cm-1": 346, "symmetry": "Au (∥ b)", "relative_intensity": 0, "raman_active": false, "kinetic_energy": "O 91%"}, {"frequency_cm-1": 360, "symmetry": "Bg", "relative_intensity": null, "raman_active": true, "kinetic_energy": "O 97%"}, {"frequency_cm-1": 361, "symmetry": "Ag", "relative_intensity": null, "raman_active": true, "kinetic_energy": "O 83%, V 15%"}, {"frequency_cm-1": 362, "symmetry": "Bu (⊥ b)", "relative_intensity": 0, "raman_active": false, "kinetic_energy": "O 94%"}, {"frequency_cm-1": 372, "symmetry": "Ag", "relative_intensity": null, "raman_active": true, "kinetic_energy": "O 91%"}, {"frequency_cm-1": 374, "symmetry": "Bg", "relative_intensity": null, "raman_active": true, "kinetic_energy": "O 85%"}, {"frequency_cm-1": 388, "symmetry": "Au (∥ b)", "relative_intensity": 2, "raman_active": false, "kinetic_energy": "O 87%"}, {"frequency_cm-1": 490, "symmetry": "Bu (⊥ b)", "relative_intensity": 1, "raman_active": false, "kinetic_energy": "O 63%, V 37%"}, {"frequency_cm-1": 533, "symmetry": "Ag", "relative_intensity": null, "raman_active": true, "kinetic_energy": "O 71%, V 29%"}, {"frequency_cm-1": 589, "symmetry": "Au (∥ b)", "relative_intensity": 0, "raman_active": false, "kinetic_energy": "V 70%, O 30%"}, {"frequency_cm-1": 592, "symmetry": "Bg", "relative_intensity": null, "raman_active": true, "kinetic_energy": "V 72%, O 28%"}, {"frequency_cm-1": 666, "symmetry": "Bu (⊥ b)", "relative_intensity": 100, "raman_active": false, "kinetic_energy": "O 80%, V 20%", "motion": "stretches V–O"}, {"frequency_cm-1": 673, "symmetry": "Ag", "relative_intensity": null, "raman_active": true, "kinetic_energy": "O 80%, V 20%", "motion": "stretches V–O"}, {"frequency_cm-1": 780, "symmetry": "Au (∥ b)", "relative_intensity": 8, "raman_active": false, "kinetic_energy": "O 69%, V 30%", "motion": "stretches V–O"}, {"frequency_cm-1": 808, "symmetry": "Bg", "relative_intensity": null, "raman_active": true, "kinetic_energy": "O 70%, V 30%", "motion": "stretches V–O"}, {"frequency_cm-1": 822, "symmetry": "Bu (⊥ b)", "relative_intensity": 32, "raman_active": false, "kinetic_energy": "O 70%, V 30%", "motion": "stretches V–O"}, {"frequency_cm-1": 860, "symmetry": "Ag", "relative_intensity": null, "raman_active": true, "kinetic_energy": "O 69%, V 30%", "motion": "stretches V–O"}, {"frequency_cm-1": 891, "symmetry": "Au (∥ b)", "relative_intensity": 30, "raman_active": false, "kinetic_energy": "O 81%, V 18%", "motion": "stretches V–O"}, {"frequency_cm-1": 899, "symmetry": "Bg", "relative_intensity": null, "raman_active": true, "kinetic_energy": "O 81%, V 19%", "motion": "stretches V–O"}, {"frequency_cm-1": 927, "symmetry": "Ag", "relative_intensity": null, "raman_active": true, "kinetic_energy": "O 77%, V 23%", "motion": "stretches V–O"}, {"frequency_cm-1": 929, "symmetry": "Au (∥ b)", "relative_intensity": 11, "raman_active": false, "kinetic_energy": "O 88%", "motion": "stretches V–O"}, {"frequency_cm-1": 931, "symmetry": "Bg", "relative_intensity": null, "raman_active": true, "kinetic_energy": "O 85%", "motion": "stretches V–O"}, {"frequency_cm-1": 949, "symmetry": "Bu (⊥ b)", "relative_intensity": 6, "raman_active": false, "kinetic_energy": "O 75%, V 25%", "motion": "stretches V–O"}]}, "structure": {"cell": {"a": 10.136, "b": 9.138, "c": 5.835, "beta": 110.81}, "sites": [["Mn", "4e", 0, 0.0896, 0.25], ["V", "8f", 0.2016, 0.4116, 0.244], ["O", "8f", 0.1206, 0.0765, 0.641], ["O", "8f", 0.1393, 0.4952, 0.9514], ["O", "8f", 0.1487, 0.24, 0.2211]], "relaxed_in": "r²SCAN+U (U = 1.7 eV on Mn and 1 eV on V)", "starting_structure": "a calculated one from the Materials Project"}, "ground_state": {"method": "r²SCAN+U", "program": "dft", "energy_above_hull_meV_per_atom": 0, "magnetic_order": "ferromagnetic"}, "notes_on_the_results": {"notes": ["Those differ slightly, which adds to the error of any difference between the runs, and can by itself fail a check.", "The Born charges, as means over directions and each element's atoms, are 2.73 for Mn, 4.29 for V and −1.88 for O. A line's dipole needn't follow from the mean Born charges, since their principal values run from 2.20 to 3.21 for Mn, from 3.11 to 5.63 for V and from −5.69 to −0.51 for O."]}, "run_times": {"this_property": ["r²SCAN+U finite-difference Γ-point phonons with their ground state (18 atoms, 60 k-points, spin-polarised): 6.8 min on 16 vCPUs (Intel Xeon).", "r²SCAN+U single point with Berry-phase polarisation, 19 runs (18 atoms, 5×5×5 k-mesh, spin-polarised): 15 to 70 s each on 16 vCPUs, summing to 14 min.", "r²SCAN+U single point with Berry-phase polarisation, 9 runs (18 atoms, 5×5×5 k-mesh, spin-polarised): 80 s to 3.0 min each on 16 vCPUs, summing to 20 min.", "HSE06 single point (18 atoms, 18 k-points, spin-polarised): 34 s on 16 vCPUs (Intel Xeon).", "HSE06 DFPT permittivity and Born charges with their ground state (18 atoms, 18 k-points, further k-points of its own for the field's response, spin-polarised): 2.9 min on 32 vCPUs (AMD EPYC).", "Together these used 13 vCPU-hours."]}}